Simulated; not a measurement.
{"formula": "Cs2RbMnCl6", "space_group": "I4/mmm", "property": "orbital make-up of the electronic states", "method": {"name": "r²SCAN+U+rVV10 (U = 1.7 eV on Mn), with Löwdin's projections of the states", "program": "our DFT code", "known_error": "In our tests on eleven compounds of Cr to Ni, VASP's U, which acts on other orbitals than our DFT code's, gave the d states 1 to 9 points more of the valence edge, in one made the lowest empty state another band's, and moved the d states' centre up by up to 0.4 eV and the anion's p down by up to 0.6 in the five where those were compared, while another choice of orbitals often changes a share by 10 to 60% of itself."}, "notes": ["Our DFT code projects the states on free atoms' orbitals, made orthogonal by Löwdin's method, and our own script averages over energy, so counts and shares are approximate.", "A shell's centre is the mean energy of the middle 80% of its filled states, over all its element's atoms, and its marks are the means around their 10% and 90% points. Its count includes its share of the bonds, so a formally empty shell has one too.", "Energies are from the valence-band top, and states are counted down to −12 eV, or −17 for Cs 5p, Rb 4p and Cl 3p. A shell may have gaps between its marks, so its centre is a mean and needn't be a level. Weight in a distant band can pull a mark far out, and the centre too.", "The U lowers the filled states of the shell that it acts on and raises the empty ones, so these figures depend on its size.", "The shares of the highest filled and the lowest empty state are means over any states that are degenerate with them. Those within 0.3 eV can differ, since a flatter band nearby can outweigh that state.", "The rest of the states lies in shells that aren't named, such as most elements' outer s, or in no orbital, as between the atoms. Most metals' empty p shells aren't projected on, so their neighbours' counts and shares take in part of that weight.", "The empty d shell of Cs isn't projected on, so the other atoms' shares take in part of that weight.", "These states are calculated without spin–orbit coupling, which would split Cs 5p and Rb 4p.", "The remaining notes are on the crystal's structure and ground state.", "In our tests on five chlorides and bromides, the gap in r²SCAN with a U was up to 1.5 eV too narrow.", "r²SCAN+U+rVV10 can choose the wrong magnetic order, or give one to a crystal that really has none."], "caution": "The crystal's structure or ground state is in some doubt; see the notes after the results.", "values": {"filled_shells": {"Cs 5p": {"electrons_per_atom": 6.0, "centre_eV": -6.97, "lower_mark_eV": -7.0, "upper_mark_eV": -6.9}, "Rb 4p": {"electrons_per_atom": 6.0, "centre_eV": -9.32, "lower_mark_eV": -9.4, "upper_mark_eV": -9.0}, "Mn 3d": {"electrons_per_atom": 5.0, "centre_eV": -3.92, "lower_mark_eV": -4.9, "upper_mark_eV": -1.6}, "Cl 3p": {"electrons_per_atom": 5.6, "centre_eV": -1.97, "lower_mark_eV": -3.7, "upper_mark_eV": -1.0}}, "shares_within_0.3_eV_of_the_valence_band_top_percent": {"Cl 3p": 72, "Mn 3d": 24, "the rest": 4}, "shares_within_0.3_eV_of_the_conduction_band_bottom_percent": {"Cl 3p": 54, "Mn 3d": 41, "the rest": 5}, "shares_of_the_highest_filled_state_percent": {"Cl 3p": 74, "Mn 3d": 23, "the rest": 3}, "shares_of_the_lowest_empty_state_percent": {"Cl 3p": 49, "Mn 3d": 43, "the rest": 8}, "other_spins_edge_below_the_valence_band_top_eV": 0.73, "other_spins_edge_above_the_conduction_band_bottom_eV": 2.57, "top_and_bottom_have_opposite_spins": false}, "structure": {"cell": {"a": 7.54, "c": 11.209}, "sites": [["Cs", "4d", 0, 0.5, 0.25], ["Rb", "2a", 0, 0, 0], ["Mn", "2b", 0, 0, 0.5], ["Cl", "4e", 0, 0, 0.2712], ["Cl", "8h", 0.2836, 0.2836, 0]], "relaxed_in": "r²SCAN+U+rVV10 (U = 1.7 eV on Mn)", "starting_structure": "a calculated one from the Open Quantum Materials Database"}, "ground_state": {"method": "r²SCAN+U+rVV10", "program": "our DFT code", "energy_above_hull_meV_per_atom": 33, "magnetic_order": "ferromagnetic", "kind_of_order_is_decided_in_this_method": false}, "notes_on_the_results": {"notes": ["The highest energy at which Cs 5p holds most of the states is −6.87 eV, and the next band begins 1.90 eV above that. The highest energy at which Rb 4p holds most of the states is −9.22 eV, and the next band begins 2.10 eV above that.", "The remaining notes are on the crystal's structure and ground state.", "The magnetic order is undecided, since the lowest states are too close to rank with confidence. The spins lie 7.5 Å or more apart and hardly couple, so they would be paramagnetic at all but the lowest temperatures.", "The gap depends on the order: in r²SCAN+U+rVV10 and on the same k-points, another state, with opposed spins and no net moment, has a gap that is 0.08 eV wider.", "The electrons with a U may settle in several states, and this is the lowest that a search found in this cell."]}, "run_times": {"this_property": ["Our DFT code, r²SCAN+U+rVV10 single point with density of states (10 atoms, 5×5×5 k-mesh, 10×10×10 k-mesh for the density of states, spin-polarised): 36 s on 16 vCPUs (Intel Xeon)."]}}